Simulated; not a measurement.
{"formula": "YMn2Ge2", "space_group": "I4/mmm", "property": "altermagnetism and spin splitting", "method": {"name": "r²SCAN", "program": "dft", "known_error": "Its classing of a given order agreed with a second analysis for all 137 antiferromagnets in our tests, so it is as sure as the calculated order and structure."}, "notes": ["In the calculated order, spins are opposed in all of the Mn–Mn pairs at 2.88 Å and in none at 4.08 Å. The real crystal's pattern can be another.", "The remaining notes are on the crystal's structure and ground state.", "r²SCAN can give a metal moments that are too large, or that the real one lacks, and can choose the wrong order.", "r²SCAN's large moments on Mn made several metals' volumes over 5% too large in our tests."], "caution": "The crystal's structure or ground state is in some doubt; see the notes after the results.", "structure": {"cell": {"a": 4.079, "c": 10.883}, "sites": [["Y", "2a", 0, 0, 0], ["Mn", "4d", 0, 0.5, 0.25], ["Ge", "4e", 0, 0, 0.3843]], "relaxed_in": "r²SCAN", "starting_structure": "a calculated one from the Materials Project"}, "values": {"is_altermagnet": false, "largest_spin_moment_within_a_sphere_μB": 3.53}, "measured": ["Measured: ordered moment 2.95 μB (for Mn)."], "ground_state": {"method": "r²SCAN", "program": "dft", "energy_above_hull_meV_per_atom": 0, "magnetic_order": "antiferromagnetic"}, "notes_on_the_results": {"notes": ["It isn't an altermagnet, since a translation takes one spin's atoms to the other's, which makes the two spins' bands the same at every k-point. None of the orders that were searched is one.", "The remaining notes are on the crystal's structure and ground state.", "In its magnetic order, a distortion shifts atoms by up to 0.03 Å, which is averaged out in the structure that is given."]}}